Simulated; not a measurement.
{"formula": "Rb2HgSe", "space_group": "Fm-3m", "property": "Bader charges", "method": {"name": "r²SCAN+rVV10, with Bader's analysis of the density", "program": "our DFT code", "known_error": "In our tests on over 100 crystals, our DFT code's and VASP's mean charges of an element differed by 0.01 e in the median, and by about 0.3 e at most, in perchlorates, where our DFT code's match a calculation with all the electrons."}, "notes": ["A Bader charge is not an oxidation state: in a salt it's usually smaller, and in an alloy it also counts how the atoms share the space.", "Our own script averages the atoms' charges, and gives any maximum of the density on a bond between two like atoms of a non-metal or metalloid to those atoms.", "The values leave out spin–orbit coupling.", "The remaining notes are on the crystal's structure and ground state.", "The gap in r²SCAN+rVV10 is typically 20 to 30% too narrow, by our tests.", "With spin–orbit coupling a gap in r²SCAN+rVV10 is usually too narrow, so it needn't be nearer the real one than the gap without."], "values": {"mean_charges_e": {"Rb": 0.76, "Hg": -0.16, "Se": -1.36}, "mean_basin_volumes_Å3": {"Rb": 26.8, "Hg": 37.5, "Se": 44.6}}, "structure": {"cell": {"a": 8.158}, "sites": [["Rb", "8c", 0.25, 0.25, 0.25], ["Hg", "4a", 0, 0, 0], ["Se", "4b", 0.5, 0.5, 0.5]], "relaxed_in": "r²SCAN+rVV10", "starting_structure": "a calculated one from the Alexandria database"}, "ground_state": {"method": "r²SCAN+rVV10", "program": "our DFT code", "energy_above_hull_meV_per_atom": 38, "magnetic_order": "none"}, "run_times": {"this_property": ["Our DFT code, r²SCAN+rVV10 single point with Bader charges (4 atoms, 7×7×7 k-mesh): 13 s on 4 vCPUs (Intel Xeon)."]}}